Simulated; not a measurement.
{"step": "HCl* → Cl* + H*", "face": "Al₃Ti(110)", "about": "Part of a network of reactions for the thermal atomic layer deposition of Al3Ti on itself. The slab was cut from the crystal at rev-vdW-DF2's lattice (a = 3.833, c = 8.610 Å), and is 8.1 Å thick, with its lowest 57% of atoms held and Al outermost. In rev-vdW-DF2 it had the lowest surface energy of 23 endings of 9 low-index faces that aren't polar, each in its smallest cell, at chemical potentials midway between those of the film's equilibria with its two neighbouring solids. In rev-vdW-DF2's tests of this slab with Cl, CO and an adatom, a finer k-mesh than the energies' moved an energy of adsorption by up to 0.03 eV (1.9%), a wider cell (where the site was the same) by 0.007 eV (0.5%), and more held layers by 0.07 eV (4.5%), where the percentages are of those energies' mean size.", "method": "Plane-wave PAW DFT in our DFT code. rev-vdW-DF2 made the structures and vibrations, from starts that learned potentials proposed, and r²SCAN+rVV10, optB88-vdW and RPBE are single points on those structures. optB88-vdW is close kin to rev-vdW-DF2, so their agreement shows little, and RPBE has no dispersion, so it binds large fragments too weakly. A star marks what is adsorbed. Each fragment is alone in its cell on a clean face, where a film that grows is crowded and rough. Energies are electronic, with no zero-point energy unless they say so. The slab is Al66Ti18, with its lowest 48 atoms held, in a cell of 1.40 nm² by 25 Å, with a dipole correction. Its k-mesh is 2×2 shifted for structures and 3×3 shifted for energies, which are extrapolated from a Gaussian smearing of 0.2 eV. Each energy had a search for lower electronic states. rev-vdW-DF2's also tested for a magnet, and the other methods have spin only where it found one. Wavenumbers are with the slab held still, so by the reduced mass the stretch of a bond to one of its atoms is too low, by up to about half where that atom is much the lighter. Reactants and products are each at their lowest found, and apart, from runs that aren't among those timed here. Free molecules and solids were relaxed in rev-vdW-DF2 too, in cells and meshes of their own, and each method has one cutoff for them and the slab. Atoms count as bonded within 1.22 times the sum of their covalent radii plus 0.1 Å, and hollows of different stacking aren't told apart.", "search": "The learned potential PET-MAD began 18 scans and 40 guesses with the bonds half made, and refined the lowest, which it also tried at 24 other places. Another learned potential climbed from 32 copies of the lowest tops. DFT tried 4 of the lowest paths, and a lower one may exist. Moves between sites and conformers are taken to be faster than the step. One calculator jumped between all these structures, which is the likely cause of any warning on its trajectory's energy.", "known_errors": ["Against 15 barriers of small molecules on Ru, Rh, Ir and NiAl, derived from measurements (three are those of functionals that match molecular beams, one of them RPBE), the mean absolute error was 0.41 eV (46% of the mean size) in rev-vdW-DF2, 0.50 (55%) in r²SCAN+rVV10, 0.35 (39%) in optB88-vdW and 0.16 (18%) in RPBE. On average rev-vdW-DF2 put the 7 from the gas 0.56 eV (77%) too low, the 5 splittings on the surface 0.29 eV (31%) too low and the 3 recombinations 0.28 eV (22%) too high. In rev-vdW-DF2, 29 differences between them of over 0.2 eV (0.87 on average) were 58% off, and 86% had the right sign. So rev-vdW-DF2 missed our pass mark (0.2 eV and 25%, with differences under 50% off and 85% right in sign). RPBE met it. Trends between faces are barely tested. No measured case had a halogen, a precursor or a large ligand, or was on Mo or a silicide.", "A random 162 steps were searched again on PET-MAD alone, about three times as hard and from another seed. In rev-vdW-DF2 its top was over 0.1 eV lower (about 14% of a typical barrier) in 24, and that much higher in 11. Only 10 of the lower ones were converged saddles that lead to the products, and those were at most 0.5 eV lower.", "As a test of the program alone, VASP made r²SCAN+rVV10 single points on the same structures for 1099 steps of smaller fragments without spin. Its barriers differed from our DFT code's by a mean 0.004 eV (0.6% of their mean size), and by at most 0.03."], "outcome": "The top is a saddle that was converged on DFT's forces, with a negative curvature along its mode. DFT relaxations from its two sides gave the structures before and after it. Those could stop at 0.05 eV/Å, so either may be a shelf and no true minimum.", "top_above_the_reactants_eV": {"rev-vdW-DF2": 0.16, "r²SCAN+rVV10": 0.19, "optB88-vdW": 0.19, "RPBE": 0.32, "range": "0.16 eV, 74% of their mean size (0.03 eV without RPBE)"}, "top_above_the_free_molecule_eV": {"rev-vdW-DF2": -0.09, "r²SCAN+rVV10": -0.05, "optB88-vdW": -0.09, "RPBE": 0.28, "range": "0.37 eV, 290% of their mean size (0.04 eV without RPBE)", "signs": "differ, but only by RPBE's"}, "reaction_energy_eV": {"rev-vdW-DF2": -1.32, "r²SCAN+rVV10": -1.41, "optB88-vdW": -1.36, "RPBE": -1.08, "range": "0.33 eV, 26% of their mean size (0.09 eV without RPBE)", "signs": "agree"}, "rates": {"about": "By transition-state theory, at kT/h over the highest in free energy of the top and the two sides, with no tunnelling, diffusion or count of equivalent paths. Where two fragments meet, a constant is per site, and is to be multiplied by both coverages. The adsorbate's atoms vibrate harmonically on a rigid slab, with imaginary modes and those under 50 cm⁻¹ raised to that, which understates the entropy of what is loosely bound.", "°C": [200, 300, 400], "forward": {"rev-vdW-DF2_zero_point_change_to_the_top_eV": -0.1, "rev-vdW-DF2_prefactor_over_the_top_at_300_°C_per_s": "4.8e+11", "log10_rate_constant_per_s": {"rev-vdW-DF2": [11.0, 11.2, 11.3], "r²SCAN+rVV10": [10.7, 10.9, 11.0], "optB88-vdW": [10.7, 10.9, 11.0], "RPBE": [9.4, 9.8, 10.1], "range": [1.6, 1.4, 1.2], "range_without_RPBE": [0.3, 0.3, 0.3]}}, "backward": {"rev-vdW-DF2_zero_point_change_to_the_top_eV": -0.1, "rev-vdW-DF2_prefactor_over_the_top_at_300_°C_per_s": "1.8e+13", "log10_rate_constant_per_s": {"rev-vdW-DF2": [-1.5, 1.1, 3.0], "r²SCAN+rVV10": [-2.8, 0.0, 2.1], "optB88-vdW": [-2.2, 0.6, 2.5], "RPBE": [-0.7, 1.8, 3.6], "range": [2.1, 1.8, 1.5], "range_without_RPBE": [1.3, 1.1, 0.9]}}, "from_the_gas": {"about": "Of an ideal gas that is trapped at every collision, and then either leaves or takes this step, on 15 sites a nm².", "collisions_per_site_and_s_at_10_Pa": [13000.0, 12000.0, 11000.0], "log10_chance_per_collision": {"rev-vdW-DF2": [-0.4, -0.6, -0.7], "r²SCAN+rVV10": [-0.8, -0.9, -1.0], "optB88-vdW": [-0.5, -0.6, -0.7], "RPBE": [-4.3, -3.8, -3.4], "range": [3.9, 3.2, 2.7], "range_without_RPBE": [0.4, 0.3, 0.3]}}}, "in_rev-vdW-DF2": {"apart": {"HCl*": "no bond to the slab", "Cl*": "Cl to 2 Al", "H*": "H to 2 Al and 1 Ti"}, "along_the_path": {"before": {"eV_against_the_top_on_the_structures_mesh": -0.15, "parting_Cl1–H2_Å": 1.32, "bonded": "no bond to the slab"}, "top": {"eV_against_the_top_on_the_structures_mesh": 0.0, "parting_Cl1–H2_Å": 1.51, "bonded": "Cl to 1 Al"}, "after": {"eV_against_the_top_on_the_structures_mesh": -1.53, "parting_Cl1–H2_Å": 3.27, "bonded": "Cl to 2 Al; H to 2 Al and 1 Ti"}}, "at_the_top": {"bonds_to_the_slab_Å": {"Cl1–Al(s)": [2.59]}, "own_bonds_Å": {"Cl1–H2": 1.51}, "bader_charge_e": -0.45, "bader_charges_e": {"Cl1": -0.54, "H2": 0.08}, "work_function_eV": {"clean": 4.3, "with_it": 4.43}, "largest_move_of_a_slab_atom_Å": 0.07, "wavenumbers_cm-1": "512i 56 90 259 463 550", "structure_Å": "Cl1 0.00 0.00 2.26; H2 -0.16 -0.94 1.09; Al(s) -0.01 1.38 0.07"}}, "notes": ["No barrier was sought between the gas and its adsorbed state."], "run_times": ["a search for a fragment's poses with the learned potential PET-MAD (86 atoms): 90 s on 16 vCPUs (AMD EPYC).", "a search for a step's saddles with the learned potential PET-MAD (86 atoms): 1,080 s on 16 vCPUs (Intel Xeon).", "rev-vdW-DF2 search for a saddle and its ends in our DFT code, with the learned potential PET-MAD choosing the steps, 2 runs (86 atoms): 511 to 1,970 s each on 16 vCPUs (AMD EPYC, Intel Xeon).", "rev-vdW-DF2 relaxation of a slab in our DFT code (84 atoms): 22 s on 16 vCPUs (AMD EPYC).", "rev-vdW-DF2 single point on a slab in our DFT code, with a search for lower electronic states, 3 runs (84 to 86 atoms): 16 to 228 s each on 16 vCPUs (AMD EPYC).", "r²SCAN+rVV10 single point on a slab in our DFT code, with a search for lower electronic states, 2 runs (84 to 86 atoms): 87 to 109 s each on 16 vCPUs (AMD EPYC).", "optB88-vdW single point on a slab in our DFT code, with a search for lower electronic states, 2 runs (84 to 86 atoms): 23 to 59 s each on 16 vCPUs (AMD EPYC, Intel Xeon).", "RPBE single point on a slab in our DFT code, with a search for lower electronic states, 2 runs (84 to 86 atoms): 21 to 32 s each on 16 vCPUs (AMD EPYC).", "searches for saddles and their ends with a learned potential, and not DFT (86 atoms): 21 s on one shared H100.", "rev-vdW-DF2 force constants of an adsorbate by finite differences in our DFT code (86 atoms): 123 s on 16 vCPUs (AMD EPYC)."]}